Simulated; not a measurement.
{"step": "CHCHO* → C2H2* + O*", "face": "Ru(0001)", "about": "Part of a network of reactions for the thermal atomic layer deposition of Ru on itself. The slab was cut from the crystal at rev-vdW-DF2's lattice (a = 2.711, c = 4.276 Å), and is 6.4 Å thick, with its lowest 50% of atoms held. In rev-vdW-DF2's tests of this slab with Cl, CO and an adatom, a finer k-mesh than the energies' moved an energy of adsorption by up to 0.01 eV (0.5%), a wider cell (where the site was the same) by 0.01 eV (0.6%), and more held layers by 0.07 eV (3.3%), where the percentages are of those energies' mean size.", "method": "Plane-wave PAW DFT in our DFT code. rev-vdW-DF2 made the structures and vibrations, from starts that learned potentials proposed, and r²SCAN+rVV10, optB88-vdW and RPBE are single points on those structures. optB88-vdW is close kin to rev-vdW-DF2, so their agreement shows little, and RPBE has no dispersion, so it binds large fragments too weakly. A star marks what is adsorbed. Each fragment is alone in its cell on a clean face, where a film that grows is crowded and rough. Energies are electronic, with no zero-point energy unless they say so. The slab is Ru64, with its lowest 32 atoms held, in a cell of 1.02 nm² by 22.5 Å, with a dipole correction. Its k-mesh is 2×2 shifted for structures and 3×3 shifted for energies, which are extrapolated from a Gaussian smearing of 0.2 eV. Each energy had a search for lower electronic states. rev-vdW-DF2's also tested for a magnet, and the other methods have spin only where it found one. Wavenumbers are with the slab held still, so by the reduced mass the stretch of a bond to one of its atoms is too low, by up to about half where that atom is much the lighter. Reactants and products are each at their lowest found, and apart, from runs that aren't among those timed here. Atoms count as bonded within 1.22 times the sum of their covalent radii plus 0.1 Å, and hollows of different stacking aren't told apart.", "search": "The learned potential PET-MAD began 18 scans and 40 guesses with the bonds half made, and refined the lowest, which it also tried at 24 other places. Another learned potential climbed from 32 copies of the lowest tops. DFT tried 3 of the lowest paths, and a lower one may exist. Moves between sites and conformers are taken to be faster than the step. One calculator jumped between all these structures, which is the likely cause of any warning on its trajectory's energy.", "known_errors": ["Against 15 barriers of small molecules on Ru, Rh, Ir and NiAl, derived from measurements (three are those of functionals that match molecular beams, one of them RPBE), the mean absolute error was 0.41 eV (46% of the mean size) in rev-vdW-DF2, 0.50 (55%) in r²SCAN+rVV10, 0.35 (39%) in optB88-vdW and 0.16 (18%) in RPBE. On average rev-vdW-DF2 put the 7 from the gas 0.56 eV (77%) too low, the 5 splittings on the surface 0.29 eV (31%) too low and the 3 recombinations 0.28 eV (22%) too high. In rev-vdW-DF2, 29 differences between them of over 0.2 eV (0.87 on average) were 58% off, and 86% had the right sign. So rev-vdW-DF2 missed our pass mark (0.2 eV and 25%, with differences under 50% off and 85% right in sign). RPBE met it. Trends between faces are barely tested. No measured case had a halogen, a precursor or a large ligand, or was on Mo or a silicide.", "A random 162 steps were searched again on PET-MAD alone, about three times as hard and from another seed. In rev-vdW-DF2 its top was over 0.1 eV lower (about 14% of a typical barrier) in 24, and that much higher in 11. Only 10 of the lower ones were converged saddles that lead to the products, and those were at most 0.5 eV lower.", "As a test of the program alone, VASP made r²SCAN+rVV10 single points on the same structures for 1099 steps of smaller fragments without spin. Its barriers differed from our DFT code's by a mean 0.004 eV (0.6% of their mean size), and by at most 0.03."], "outcome": "The top is a saddle that was converged on DFT's forces, with a negative curvature along its mode. DFT relaxations from its two sides gave the structures before and after it. Those could stop at 0.05 eV/Å, so either may be a shelf and no true minimum.", "top_above_the_reactants_eV": {"rev-vdW-DF2": 0.98, "r²SCAN+rVV10": 0.98, "optB88-vdW": 1.07, "RPBE": 1.19, "range": "0.21 eV, 20% of their mean size (0.09 eV without RPBE)"}, "reaction_energy_eV": {"rev-vdW-DF2": -1.12, "r²SCAN+rVV10": -1.27, "optB88-vdW": -1.0, "RPBE": -0.88, "range": "0.39 eV, 37% of their mean size (0.27 eV without RPBE)", "signs": "agree"}, "rates": {"about": "By transition-state theory, at kT/h over the highest in free energy of the top and the two sides, with no tunnelling, diffusion or count of equivalent paths. Where two fragments meet, a constant is per site, and is to be multiplied by both coverages. The adsorbate's atoms vibrate harmonically on a rigid slab, with imaginary modes and those under 50 cm⁻¹ raised to that, which understates the entropy of what is loosely bound.", "°C": [200, 300, 400], "forward": {"rev-vdW-DF2_zero_point_change_to_the_top_eV": -0.11, "rev-vdW-DF2_prefactor_over_the_top_at_300_°C_per_s": "3.2e+12", "log10_rate_constant_per_s": {"rev-vdW-DF2": [3.1, 4.8, 6.0], "r²SCAN+rVV10": [3.1, 4.8, 6.0], "optB88-vdW": [2.2, 4.0, 5.3], "RPBE": [0.9, 2.9, 4.4], "range": [2.2, 1.9, 1.6], "range_without_RPBE": [0.9, 0.8, 0.7]}}, "backward": {"rev-vdW-DF2_zero_point_change_to_the_top_eV": -0.03, "rev-vdW-DF2_prefactor_over_the_top_at_300_°C_per_s": "1.3e+13", "log10_rate_constant_per_s": {"rev-vdW-DF2": [-9.0, -5.1, -2.3], "r²SCAN+rVV10": [-10.6, -6.4, -3.5], "optB88-vdW": [-8.7, -4.8, -2.1], "RPBE": [-8.8, -4.9, -2.2], "range": [1.9, 1.6, 1.4], "range_without_RPBE": [1.9, 1.6, 1.4]}}}, "in_rev-vdW-DF2": {"apart": {"CHCHO*": "C to 2 Ru; O to 1 Ru", "C2H2*": "C to 3 Ru (×2)", "O*": "O to 3 Ru"}, "along_the_path": {"before": {"eV_against_the_top_on_the_structures_mesh": -0.93, "parting_C3–O5_Å": 1.32, "bonded": "C to 3 Ru; C to 1 Ru; O to 1 Ru"}, "top": {"eV_against_the_top_on_the_structures_mesh": 0.0, "parting_C3–O5_Å": 1.81, "bonded": "C to 3 Ru; C to 1 Ru; O to 3 Ru"}, "after": {"eV_against_the_top_on_the_structures_mesh": -1.84, "parting_C3–O5_Å": 2.98, "bonded": "C to 3 Ru (×2); O to 3 Ru"}}, "at_the_top": {"bonds_to_the_slab_Å": {"C1–Ru(s)": [2.12, 2.18, 2.2], "C3–Ru(s)": [2.06], "O5–Ru(s)": [2.01, 2.14, 2.31]}, "own_bonds_Å": {"C1–H2": 1.11, "C1–C3": 1.41, "C3–H4": 1.09}, "bader_charge_e": -1.09, "bader_charges_e": {"C1": -0.41, "H2": 0.09, "C3": -0.05, "H4": 0.11, "O5": -0.82}, "work_function_eV": {"clean": 5.3, "with_it": 4.9}, "d_band_centre_of_the_bonded_atoms_when_clean_eV": -1.46, "largest_move_of_a_slab_atom_Å": 0.13, "wavenumbers_cm-1": "523i 157 252 287 349 415 451 462 671 802 928 1042 1152 2873 3094", "structure_Å": "C1 0.00 0.00 1.53; H2 0.66 -0.44 2.31; C3 -0.91 1.03 1.84; H4 -1.14 1.51 2.79; O5 -2.54 0.31 1.48; Ru(s) -1.35 -0.80 0.09; Ru(s) 1.44 -0.74 0.04; Ru(s) 0.04 1.67 0.12; Ru(s) -4.01 -0.71 0.03; Ru(s) -2.69 1.70 0.04"}}, "run_times": ["a search for a fragment's poses with the learned potential PET-MAD (69 atoms): 148 s on 16 vCPUs (AMD EPYC).", "a search for a step's saddles with the learned potential PET-MAD (69 atoms): 260 s on 16 vCPUs (AMD EPYC).", "rev-vdW-DF2 search for a saddle and its ends in our DFT code, with the learned potential PET-MAD choosing the steps (69 atoms): 521 s on 16 vCPUs (AMD EPYC).", "rev-vdW-DF2 relaxation of a slab in our DFT code (64 atoms): 29 s on 16 vCPUs (AMD EPYC).", "rev-vdW-DF2 single point on a slab in our DFT code, with a search for lower electronic states, 3 runs (64 to 69 atoms): 16 to 310 s each on 16 vCPUs (AMD EPYC).", "r²SCAN+rVV10 single point on a slab in our DFT code, with a search for lower electronic states, 2 runs (64 to 69 atoms): 114 to 130 s each on 16 vCPUs (AMD EPYC).", "optB88-vdW single point on a slab in our DFT code, with a search for lower electronic states, 2 runs (64 to 69 atoms): 32 to 42 s each on 16 vCPUs (AMD EPYC).", "RPBE single point on a slab in our DFT code, with a search for lower electronic states, 2 runs (64 to 69 atoms): 24 to 41 s each on 16 vCPUs (AMD EPYC).", "searches for saddles and their ends with a learned potential, and not DFT (69 atoms): 15 s on one shared H100.", "rev-vdW-DF2 force constants of an adsorbate by finite differences in our DFT code (69 atoms): 339 s on 16 vCPUs (AMD EPYC)."]}